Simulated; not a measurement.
{"formula": "Gd3Fe4AmO12", "space_group": "Pm", "property": "magnetic ground state among collinear orders", "method": {"name": "r²SCAN+U (U = 2.5 eV on Fe)", "program": "dft", "known_error": "On oxides and halides with a U in our tests, it told rightly whether a magnet has a net moment or is an antiferromagnet in 158 of 184, missed measured ordered moments by 0.3 μB on average, and gave an order to 10 of 11 that really have none."}, "notes": ["The moments are spins alone, and a site's is that within a sphere whose radius is about 0.4 of its atom's shortest bond.", "A label such as Gd1 counts that element's sites, in the structure's order.", "The values with spin–orbit coupling rest on a further run, with no atom moved and the spins started along c. All the others leave it out.", "Nearly all the compounds of Am from which the hull is built are copies of like elements' compounds, so a missing competing phase is likelier than usual.", "A partly filled 5f shell has several states in r²SCAN, and a calculation can end in one that is up to 0.1 eV per atom above the lowest, with another gap and another ranking of the magnetic orders. In our tests against measurement, r²SCAN bound trivalent americium too weakly, by about 0.8 eV for each Am atom, and tetravalent by 0.4. So it can make americium divalent where it really isn't.", "The moments on americium are the spins alone, without the orbital moment. In trivalent americium, the usual kind, the orbital moment cancels the spin, so americium may really have no moment.", "The fillings of the 5f orbitals in these states weren't compared, so some of the difference between them may not be a coupling of the spins.", "r²SCAN puts the filled 5f levels of americium too high and the empty ones too low, so the real gap may be much wider than r²SCAN's, as it was by 1.5 to 2 eV in our tests of three dioxides.", "With spin–orbit coupling a gap in r²SCAN+U is usually too narrow, so it needn't be nearer the real one than the gap without."], "caution": "Some of these results are doubtful; see the notes after them.", "structure": {"cell": {"a": 5.374, "b": 7.702, "c": 5.613, "beta": 90.16}, "sites": [["Gd", "1a", 0, 0, 0], ["Gd", "1a", 0.4694, 0, 0.5046], ["Gd", "1b", 0.4995, 0.5, 0.6268], ["Fe", "2c", 0.4853, 0.2482, 0.0663], ["Fe", "2c", 0.9833, 0.2493, 0.5631], ["Am", "1b", 0.9741, 0.5, 0.1183], ["O", "1a", 0.5877, 0, 0.102], ["O", "1a", 0.8819, 0, 0.5979], ["O", "1b", 0.0848, 0.5, 0.5411], ["O", "1b", 0.393, 0.5, 0.0313], ["O", "2c", 0.1799, 0.1976, 0.2631], ["O", "2c", 0.2855, 0.1956, 0.7656], ["O", "2c", 0.6765, 0.3005, 0.3713], ["O", "2c", 0.786, 0.2977, 0.8664]], "relaxed_in": "r²SCAN+U (U = 2.5 eV on Fe)", "starting_structure": "a guess, made by putting other elements into another crystal's structure, with its cell estimated from like compounds, by learned potentials and a fit to DFT's volumes"}, "values": {"magnetic_order": "ferrimagnetic", "kind_of_order_is_decided_in_this_method": false, "net_moment_μB_per_formula_unit": 1.0, "magnetisation_T": 0.05, "site_moments_μB": {"Gd1": 6.86, "Gd2": -6.86, "Gd3": 6.85, "Fe1": [3.92, -3.92], "Fe2": [3.92, -3.92], "Am": -5.36}, "with_spin_orbit": {"sizes_of_spin_moments_μB": {"Gd": 6.82, "Fe": 3.92, "Am": 5.16}, "net_spin_moment_μB_per_formula_unit": 1.14}, "without_it_on_the_same_k_points": {"sizes_of_spin_moments_μB": {"Gd": 6.86, "Fe": 3.92, "Am": 5.36}, "net_spin_moment_μB_per_formula_unit": 1.0}, "list_of_orders": [{"order": "the ground state's order (spins opposed in half of the Am–Fe2 pairs at 3.17 Å, all of the Fe1–Fe1 pairs at 3.83 Å, all of the Fe2–Fe2 pairs at 3.85 Å, all of the Fe1–Fe2 pairs at 3.88 Å, all of the Gd1–Gd2 pairs at 3.77 Å, all of the Gd2–Gd3 pairs at 3.93 Å and all of the Am–Gd3 pairs at 3.76 Å)", "energy_meV_per_magnetic_atom": -121}, {"order": "spins opposed in half of the Am–Fe2 pairs at 3.17 Å, all of the Fe1–Fe1 pairs at 3.83 Å, all of the Fe2–Fe2 pairs at 3.85 Å, all of the Fe1–Fe2 pairs at 3.88 Å, none of the Gd1–Gd2 pairs at 3.77 Å, none of the Gd2–Gd3 pairs at 3.93 Å and all of the Am–Gd3 pairs at 3.76 Å", "energy_meV_per_magnetic_atom": -120}, {"order": "spins opposed in half of the Am–Fe2 pairs at 3.17 Å, all of the Fe1–Fe1 pairs at 3.83 Å, all of the Fe2–Fe2 pairs at 3.85 Å, all of the Fe1–Fe2 pairs at 3.88 Å, all of the Gd1–Gd2 pairs at 3.77 Å, none of the Gd2–Gd3 pairs at 3.93 Å and all of the Am–Gd3 pairs at 3.76 Å", "energy_meV_per_magnetic_atom": -120}, {"order": "Fe opposed to Gd and Am (spins opposed in all of the Am–Fe2 pairs at 3.17 Å, none of the Fe1–Fe1 pairs at 3.83 Å, none of the Fe2–Fe2 pairs at 3.85 Å, none of the Fe1–Fe2 pairs at 3.88 Å, none of the Gd1–Gd2 pairs at 3.77 Å, none of the Gd2–Gd3 pairs at 3.93 Å and none of the Am–Gd3 pairs at 3.76 Å)", "energy_meV_per_magnetic_atom": -32}, {"order": "Am opposed to Gd and Fe (spins opposed in all of the Am–Fe2 pairs at 3.17 Å, none of the Fe1–Fe1 pairs at 3.83 Å, none of the Fe2–Fe2 pairs at 3.85 Å, none of the Fe1–Fe2 pairs at 3.88 Å, none of the Gd1–Gd2 pairs at 3.77 Å, none of the Gd2–Gd3 pairs at 3.93 Å and all of the Am–Gd3 pairs at 3.76 Å)", "energy_meV_per_magnetic_atom": -25}, {"order": "Fe and Am opposed to Gd (spins opposed in none of the Am–Fe2 pairs at 3.17 Å, none of the Fe1–Fe1 pairs at 3.83 Å, none of the Fe2–Fe2 pairs at 3.85 Å, none of the Fe1–Fe2 pairs at 3.88 Å, none of the Gd1–Gd2 pairs at 3.77 Å, none of the Gd2–Gd3 pairs at 3.93 Å and all of the Am–Gd3 pairs at 3.76 Å)", "energy_meV_per_magnetic_atom": -9.6}, {"order": "parallel spins", "energy_meV_per_magnetic_atom": 0}]}, "ground_state": {"method": "r²SCAN+U", "program": "dft", "energy_above_hull_meV_per_atom": 7}, "notes_on_the_results": {"notes": ["By their coarse meshes of k-points, the list's energies can be several meV off.", "The lowest calculated mixture of competing phases rests on the fitted energy of Fe, with which that metal's compounds are usually off by 0.1 eV for each of its atoms, and seldom by over 0.3. Alloys and other metal-rich compounds of Fe are left out in r²SCAN+U, and one of them might lower the mixture.", "The magnetic order is undecided, since the lowest states are too close to rank with confidence. One of them has a net moment of 15.0 μB per formula unit, and the values are for another. Fe and Am spins are opposed in half of the Am–Fe2 pairs at 3.16 Å and in half of the Am–Fe1 pairs at 3.28 Å. Gd spins are opposed in all of the Gd1–Gd2 pairs at 3.76 Å and in all at 3.79 Å. The pairs of Fe and Am spins that O bridges at over 140° are Fe–O–Fe at 3.82 to 3.90 Å (146 to 149°), all opposed.", "This is the lowest state found from 76 collinear starts. The list's distances and energies, per Gd or Fe or Am atom, are from rougher runs with fewer k-points, on the structure relaxed from parallel spins. With the two compared states relaxed and with the full k-points, this state lies 123 meV per Gd or Fe or Am atom below parallel spins. The list leaves out further states, from −120 up."]}}